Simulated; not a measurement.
{"formula": "FeAuSb4", "space_group": "P2_1/c", "property": "band gap", "method": {"name": "HSE06, without phonons or spin–orbit coupling", "program": "our DFT code", "known_error": "In our tests HSE06 closed several narrow gaps, of up to 0.3 eV, and an optical one of 0.75 eV. A zero can also be false where the real crystal has a lower symmetry."}, "notes": ["The run keeps the crystal's symmetry, so it could miss a gap that needs orbitals or charges to order.", "The remaining notes are on the crystal's structure and ground state.", "r²SCAN puts the magnetic metals Cr, Fe and Co too low in energy beside many of their compounds, so one that has been made can seem unstable, most of all where that element is among its competing phases.", "r²SCAN can give a metal moments that are too large, or that the real one lacks, and can choose the wrong order."], "caution": "The crystal's structure or ground state is in some doubt; see the notes after the results.", "values": {"band_gap_eV": 0.0}, "structure": {"cell": {"a": 6.525, "b": 6.528, "c": 6.516, "beta": 89.35}, "sites": [["Fe", "2a", 0, 0, 0], ["Au", "2d", 0.5, 0, 0.5], ["Sb", "4e", 0.1077, 0.1364, 0.6346], ["Sb", "4e", 0.3581, 0.6169, 0.6186]], "relaxed_in": "r²SCAN", "starting_structure": "a calculated one from the Alexandria database"}, "ground_state": {"method": "r²SCAN", "program": "our DFT code", "energy_above_hull_meV_per_atom": 54, "band_gap_eV": 0.0, "band_gap_with_spin_orbit_eV": 0.0, "magnetic_order": "antiferromagnetic"}, "repeats": [{"of": "relaxation and ground state", "report": ["VASP relaxed FeAuSb₄ again in r²SCAN, from our DFT code's structure but with its own starting spins, with VASP's own PAW files and energies of the elements. Our DFT code's values are in brackets.", "It has space group P2_1/c, with a = 6.525 Å (6.525 Å), b = 6.535 Å (6.528 Å), c = 6.522 Å (6.516 Å), β = 89.14° (89.35°), and no atom shifted by more than 0.006 Å within the cell.", "Formation energy: 0.029 eV per atom (0.024).", "Volume: 23.17 Å³ per atom (23.13).", "Gap in r²SCAN: 0.00 eV (0.00).", "Net moment: 0.00 μB per formula unit (0.00).", "Largest site moment: 2.07 μB (2.05).", "Magnetism: antiferromagnetic, with no net moment. Spins are opposed in all of the Fe–Fe pairs at 4.62 Å and in 1/3 at 6.53 Å. The spins form alternating (102) layers, 2.9 Å apart. The moments within atomic spheres, whose radii are about 0.4 of each atom's shortest bond and so grow with it, are Fe ±2.07 μB.", "This is the lowest state found from 15 collinear starts (one more did not converge). On the structure relaxed from parallel spins, rougher runs with fewer k-points give the states these energies in meV per Fe, by the share of Fe–Fe pairs that are opposed: this order (all at 4.61 Å and 1/3 at 6.53 Å), −11.5; half at 4.61 Å and all at 6.53 Å, −9.5; half at 4.61 Å and 2/3 at 6.53 Å, −7.3; all at 4.61 Å and none at 6.53 Å, −6.5; parallel, 0. With each relaxed and with the full k-points, this state lies 18.2 meV per Fe below parallel spins. The list leaves out further states, from +2.2 up.", "VASP gave no result for the gap in HSE06, so that hasn't been repeated."], "run_times": {"this_calculation": ["The learned potential PET-OMat, finite-difference Hessian to precondition DFT's relaxation, 4 runs: from 8 s to 11 s (both of those: 24 atoms) on 4 vCPUs, summing to 39 s."]}}], "notes_on_the_results": {"notes": ["The remaining notes are on the crystal's structure and ground state.", "Another structure of this formula, one built by analogy with a form of FePdSb₄, in space group P2/m, lies 18 meV per atom below the crystal."]}, "run_times": {"this_property": ["Our DFT code, HSE06 single point with band energies (24 atoms, 24 k-points, bands at 11 k-points, spin-polarised): 4.6 min on 32 vCPUs (Intel Xeon).", "Our DFT code, HSE06 single point (24 atoms, 24 k-points, spin-polarised): 1.9 min on 32 vCPUs (Intel Xeon).", "Together these used 3.5 vCPU-hours."]}}